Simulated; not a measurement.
{"formula": "YAg5Zn7", "space_group": "Imm2", "property": "electric field gradients and quadrupole couplings", "method": {"name": "r²SCAN", "program": "dft", "known_error": "In our tests on 74 crystals, 83 quadrupole couplings of various elements lay typically 10% from the measured ones, and within 25% four times in five, though small ones can be far off."}, "notes": ["The gradients are for atoms at rest. Vzz is the tensor's principal value of largest size. A coupling is the size of eQVzz/h, for the isotope's tabulated quadrupole moment Q (Stone, IAEA, INDC(NDS)-0833, 2021). A site's number counts its element's sites in the structure's order."], "caution": "Some of these results are doubtful; see the notes after them.", "values": {"sites": {"Y": {"Vzz_1e21_V_per_m2": -2.09, "asymmetry": 0.15}, "Ag1": {"Vzz_1e21_V_per_m2": -5.5, "asymmetry": 0.18}, "Ag2": {"Vzz_1e21_V_per_m2": 4.98, "asymmetry": 0.51}, "Zn1": {"Vzz_1e21_V_per_m2": 4.54, "asymmetry": 0.15, "Vzz_axis": "along a", "isotope": "67Zn", "quadrupole_coupling_size_MHz": 13.4, "highest_NQR_line_MHz": 4.0}, "Zn2": {"Vzz_1e21_V_per_m2": 3.49, "asymmetry": 0.46, "Vzz_axis": "along a", "isotope": "67Zn", "quadrupole_coupling_size_MHz": 10.3, "highest_NQR_line_MHz": 2.97}, "Zn3": {"Vzz_1e21_V_per_m2": 4.87, "asymmetry": 0.74, "Vzz_axis": "along c", "isotope": "67Zn", "quadrupole_coupling_size_MHz": 14.4, "highest_NQR_line_MHz": 3.96}, "Zn4": {"Vzz_1e21_V_per_m2": -2.76, "asymmetry": 0.24, "Vzz_axis": "at 45° to its shortest bond (to Zn)", "isotope": "67Zn", "quadrupole_coupling_size_MHz": 8.15, "highest_NQR_line_MHz": 2.42}, "Zn5": {"Vzz_1e21_V_per_m2": -2.7, "asymmetry": 0.62, "Vzz_axis": "at 36° to its shortest bond (to Zn)", "isotope": "67Zn", "quadrupole_coupling_size_MHz": 7.97, "highest_NQR_line_MHz": 2.25}}}, "structure": {"cell": {"a": 5.487, "b": 9.01, "c": 8.961}, "sites": [["Y", "2a", 0, 0, 0], ["Ag", "2b", 0, 0.5, 0.3024], ["Ag", "8e", 0.247, 0.2635, 0.7592], ["Zn", "2a", 0, 0, 0.3628], ["Zn", "2a", 0, 0, 0.6524], ["Zn", "2b", 0, 0.5, 0.6756], ["Zn", "4d", 0, 0.2686, 0.5055], ["Zn", "4d", 0, 0.3556, 0.0171]], "relaxed_in": "r²SCAN", "starting_structure": "a guess, made by putting other elements into a known structure and scaling its cell"}, "ground_state": {"method": "r²SCAN", "program": "dft", "energy_above_hull_meV_per_atom": 101, "magnetic_order": "none"}, "notes_on_the_results": {"notes": ["At Y, Ag1 and Ag2, a coarser mesh of k-points may change the gradient by up to a quarter, or by 0.04 × 10²¹ V/m² where it is small.", "The remaining notes are on the crystal's structure and ground state.", "The crystal's relaxation moved far from the starting structure."]}, "run_times": {"this_property": ["r²SCAN single point with electric field gradients, 2 runs (13 atoms): 20 s (384 k-points) and 31 s (864 k-points) on 16 vCPUs (AMD EPYC)."]}}